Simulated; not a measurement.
{"what": "The passage of one Fe atom through monolayer h-BN with a single N vacancy.", "series": ["Metals through monolayer h-BN with a single N vacancy (the metal changes)", "Fe through openings in monolayer h-BN (the opening changes)"], "method": "Plane-wave PAW DFT in our DFT code, with a smooth cutoff about 510 eV, Gaussian smearing of 0.01 eV, a dipole correction and a search for lower electronic states at each minimum and top. Structures, and every value that names no other method, are from r²SCAN+rVV10 on Γ alone, at its own lattice constant. The values of HSE06+rVV10, rev-vdW-DF2, RPBE are single points at those structures, and not their own minima or saddles. HSE06's rVV10 has our DFT code's own fitted damping. RPBE has no dispersion. The periodic cell is neutral, with one guest, and the sheet free-standing, with no substrate, metal film or field. Energies are static, with no zero-point or thermal terms, and with collinear spin and no spin–orbit coupling.", "search": "The learned potential PET-MAD-S 1.6 proposed the structures: it dropped the atom on up to ten spots of each face (or of one, where they're alike) and put it at 16 random places in the sheet, all within 2.3 Å of the defect's middle, and relaxed 15 ways through, of which 1 had its minima relaxed in DFT. The minima and tops given here were then relaxed in r²SCAN+rVV10, with every atom free and the cell fixed, the tops by a climbing elastic band. The atom was also dropped into the widest channel in r²SCAN+rVV10 itself. The path is the lowest over all those hops, which may be joined through copies by symmetry. Hops that looked far lower than the highest weren't climbed. No path was tried on which the atom stays behind in place of one of the sheet's, so a lower route may exist.", "lab_check": "The barriers are unchecked, as we found no measured one for a metal's passage through a known opening. Against related measurements, mostly on supported sheets or bulk crystals, r²SCAN+rVV10 missed two of our marks. Taking a top under the free atom's energy plus 0.3 eV as passable, it gave 4 of 5 reported outcomes (3 of them inferred with DFT's help), but not the only one that was blocked, Au at bilayer silica. For K on graphene it gave a binding 46% (0.46 eV) stronger, and a height just over 7% lower, than those on graphite, against marks of 25% and 7%. It met our marks on 6 bond lengths in graphene's holes (1.2% off on average; 4 are EXAFS fits of N-doped carbon powders) and on adatoms' sites and magnetism (5 of 6 right, but not Co's site).", "known_errors": "The search can miss a lower path or minimum. A second one, with other random starts and twice the effort, moved 5 of 58 random cases' barriers by over 0.1 eV: one down by 0.4 eV (53%), and four up by 8 to 14%. Another learned potential led DFT to a barrier over 0.1 eV lower in 2 of 27 (by 4 to 5%), and to such a deeper minimum in 1 of 28 (by 7% of its binding). Cells about twice as large moved 10 barriers by 0.05 eV on average (1.5% of their mean, but 45% of the smallest), and their binding energies by up to 7%, though the cases that depend most on the k-mesh weren't among them. In 4 cases VASP, on the same structures, differed by up to 0.02 eV in the barrier (at most 8%) and up to 0.13 eV in the binding energy (29% of that one).", "definitions": "A minimum counts if the guest has pulled none of the sheet's atoms from its place and lies within 3.1 Å of the defect's axis, or else only where no other was found. A landing is the lowest such one that an atom dropped from that side relaxed into, which can lie within the sheet, or at which the proposed paths stopped at over 0.5 Å from the middle on that side, if the way from there has the same top. A barrier is the path's top over that landing, so it leaves out the energy to get away again afterwards. The binding energy is the free atom's and the empty sheet's, less that of the deepest minimum that counts, which needn't lie on the path. A height is over the sheet's middle plane, as that lies about the atom. The solid metal is bcc Fe.", "empty_sheet": {"cell": "B36N35", "unstrained_lattice_constant_A": 2.499, "faces_are_alike": false, "widest_straight_channel_radius_to_the_nuclei_A": 1.39, "buckling_A": 0.49, "cell_moment_muB": {"r²SCAN+rVV10": 1.0, "HSE06+rVV10": 1.0, "rev-vdW-DF2": 1.0, "RPBE": 1.0}, "highest_filled_and_lowest_empty_level_from_the_upper_vacuum_eV": {"r²SCAN+rVV10": [-3.67, -2.22], "HSE06+rVV10": [-3.92, -2.13]}, "about": "This is the lowest form that was found from starts near the plain cut. One whose atoms have hopped to other sites could be lower.", "largest_move_as_the_opening_relaxed_A": 0.35}, "free_atom_moment_muB": {"r²SCAN+rVV10": 4.0, "HSE06+rVV10": 4.0, "rev-vdW-DF2": 4.0, "RPBE": 4.0}, "outcome": "In r²SCAN+rVV10 the opening holds the atom 3.4 eV more tightly than the perfect sheet does, so getting away costs more than passing.", "energies": {"barrier_from_above_eV": {"r²SCAN+rVV10": 3.09, "HSE06+rVV10": 3.35, "rev-vdW-DF2": 2.99, "RPBE": 3.18}, "barrier_from_below_eV": {"r²SCAN+rVV10": 3.09, "HSE06+rVV10": 3.35, "rev-vdW-DF2": 2.99, "RPBE": 3.18}, "binding_energy_eV": {"r²SCAN+rVV10": 3.81, "HSE06+rVV10": 2.85, "rev-vdW-DF2": 4.28, "RPBE": 3.5}, "top_over_the_free_atom_eV": {"r²SCAN+rVV10": -0.72, "HSE06+rVV10": 0.5, "rev-vdW-DF2": -1.28, "RPBE": -0.32}, "deepest_minimum_over_the_solid_metal_eV": {"r²SCAN+rVV10": 1.07}, "top_over_the_solid_metal_eV": {"r²SCAN+rVV10": 4.16}, "deepest_minimum_over_an_adatom_on_the_perfect_sheet_eV": {"r²SCAN+rVV10": -3.42, "HSE06+rVV10": -2.86, "rev-vdW-DF2": -3.99, "RPBE": -3.65}, "top_over_an_adatom_on_the_perfect_sheet_eV": {"r²SCAN+rVV10": -0.33, "HSE06+rVV10": 0.49, "rev-vdW-DF2": -0.99, "RPBE": -0.47}}, "agreement": {"barrier_from_above": "The 4 functionals span 0.36 eV (12% of r²SCAN+rVV10's value), and agree on the sign.", "binding_energy": "The 4 functionals span 1.43 eV (38% of r²SCAN+rVV10's value), and agree on the sign.", "top_over_the_free_atom": "The 4 functionals span 1.78 eV (247% of r²SCAN+rVV10's value), and differ in sign."}, "rates": {"about": "log₁₀ of the passages a second of an atom at the upper landing, by Arrhenius's law with an assumed, and not calculated, attempt frequency of 10¹³ per second. It leaves out getting away on the far side, and the atom's leaving by easier ways.", "at_100_C": {"r²SCAN+rVV10": -28.7, "HSE06+rVV10": -32.2, "rev-vdW-DF2": -27.4, "RPBE": -29.9, "spread_in_decades": 4.9}, "at_400_C": {"r²SCAN+rVV10": -10.1, "HSE06+rVV10": -12.1, "rev-vdW-DF2": -9.4, "RPBE": -10.8, "spread_in_decades": 2.7}}, "landing_from_above": {"height_A": 1.39, "nearest_neighbours_A": {"B": [1.9, 1.9, 1.91]}, "guest_hirshfeld_moment_muB": 1.42, "guest_bader_charge_e": -0.1, "largest_move_of_a_sheet_atom_A": 0.89, "cell_moment_muB": {"r²SCAN+rVV10": 1.0, "HSE06+rVV10": 1.0, "rev-vdW-DF2": 1.0, "RPBE": 1.0}, "highest_filled_and_lowest_empty_level_from_the_upper_vacuum_eV": {"r²SCAN+rVV10": [-3.84, -2.54], "HSE06+rVV10": [-4.25, -2.44]}}, "landing_from_below": {"height_A": -1.39, "nearest_neighbours_A": {"B": [1.9, 1.9, 1.91]}, "guest_hirshfeld_moment_muB": 1.42, "guest_bader_charge_e": -0.1, "largest_move_of_a_sheet_atom_A": 0.69, "cell_moment_muB": {"r²SCAN+rVV10": 1.0, "HSE06+rVV10": 1.0, "rev-vdW-DF2": 1.0, "RPBE": 1.0}, "highest_filled_and_lowest_empty_level_from_the_upper_vacuum_eV": {"r²SCAN+rVV10": [-4.19, -2.9], "HSE06+rVV10": [-4.61, -2.8]}}, "top_of_the_path": {"height_A": -0.1, "nearest_neighbours_A": {"B": [1.75, 1.75, 1.75]}, "guest_hirshfeld_moment_muB": 1.09, "guest_bader_charge_e": -0.37, "largest_move_of_a_sheet_atom_A": 0.99, "cell_moment_muB": {"r²SCAN+rVV10": 1.0, "HSE06+rVV10": 1.0, "rev-vdW-DF2": 1.0, "RPBE": 1.0}, "highest_filled_and_lowest_empty_level_from_the_upper_vacuum_eV": {"r²SCAN+rVV10": [-3.93, -2.26], "HSE06+rVV10": [-4.62, -1.9]}, "energy_of_bending_the_sheet_alone_eV": 3.31}, "path": {"about": "From above to below, in r²SCAN+rVV10. Energies count from the landing from above, and the images' include the smearing's entropy.", "steps": [{"minimum_eV": 0.0, "height_A": 1.39, "nearest_neighbours_A": {"B": [1.9, 1.9, 1.91]}}, {"hop": "climbed", "top_eV": 3.09, "images_height_A": [1.39, 1.33, 1.09, -0.1, -1.26, -1.39], "images_eV": [0.0, 0.21, 1.02, 3.09, 0.26, 0.0], "images_cell_moment_muB": [1.0, 1.0, 1.0, 1.0, 1.0, 1.0]}, {"minimum_eV": 0.0, "height_A": -1.39, "nearest_neighbours_A": {"B": [1.9, 1.9, 1.91]}}], "crosses_this_far_from_the_axis_A": 0.0}, "structures": {"about": "Cartesian positions in Å, from r²SCAN+rVV10, of the guest and of 24 of the sheet's atoms about its way.", "cell": [[14.996, 0.0, 0.0], [-7.498, 12.987, 0.0], [0.0, 0.0, 14.0]], "empty": ["B -1.09 0.70 0.12", "B -2.47 2.87 -0.01", "N -1.21 2.15 -0.03", "B 1.24 -3.60 -0.13", "B 0.00 -1.43 -0.35", "N 1.23 -2.14 -0.17", "B 1.09 0.70 0.12", "N 2.39 0.00 0.14", "B 0.00 2.91 -0.05", "N 1.21 2.15 -0.03", "N 0.00 4.34 -0.08", "B 2.47 -1.44 0.01", "N 3.73 -2.16 0.04", "B 3.68 0.71 0.12", "B 2.47 2.87 -0.01", "N 3.72 2.15 0.07", "N -3.73 -2.16 0.03", "B -3.68 0.71 0.12", "N -2.39 0.00 0.14", "N -3.72 2.15 0.07", "B -1.24 -3.60 -0.13", "N 0.00 -4.33 -0.15", "B -2.47 -1.44 0.00", "N -1.23 -2.14 -0.17"], "landing_from_above": ["Fe 0.02 0.01 1.68", "B -1.31 0.75 0.55", "B -2.50 2.89 0.11", "N -1.26 2.18 0.28", "B 1.25 -3.61 0.11", "B -0.01 -1.51 0.54", "N 1.26 -2.18 0.28", "B 1.29 0.74 0.44", "N 2.51 0.00 0.18", "B 0.00 2.89 0.17", "N 1.25 2.17 0.17", "N 0.00 4.33 0.02", "B 2.50 -1.45 0.17", "N 3.75 -2.17 0.02", "B 3.75 0.72 0.02", "B 2.50 2.89 0.01", "N 3.75 2.16 -0.03", "N -3.75 -2.16 -0.03", "B -3.75 0.72 0.06", "N -2.51 0.00 0.20", "N -3.75 2.17 0.06", "B -1.25 -3.61 0.05", "N 0.00 -4.33 0.05", "B -2.50 -1.44 0.13", "N -1.26 -2.17 0.19"], "landing_from_below": ["Fe -0.02 0.02 -1.67", "B -1.29 0.74 -0.43", "B -2.50 2.89 0.00", "N -1.25 2.17 -0.16", "B 1.25 -3.61 -0.05", "B 0.01 -1.51 -0.54", "N 1.26 -2.17 -0.20", "B 1.31 0.75 -0.53", "N 2.51 0.00 -0.19", "B 0.00 2.89 -0.16", "N 1.25 2.18 -0.27", "N 0.00 4.33 -0.02", "B 2.50 -1.44 -0.12", "N 3.75 -2.16 0.04", "B 3.75 0.72 -0.05", "B 2.50 2.89 -0.11", "N 3.75 2.17 -0.06", "N -3.75 -2.17 -0.02", "B -3.75 0.72 0.00", "N -2.51 0.00 -0.16", "N -3.75 2.16 0.04", "B -1.25 -3.61 -0.11", "N 0.00 -4.33 -0.06", "B -2.50 -1.45 -0.16", "N -1.26 -2.18 -0.27"], "top_of_the_path": ["Fe 0.00 0.00 -0.62", "B -1.51 0.87 -0.76", "B -2.54 2.94 -0.18", "N -1.32 2.28 -0.53", "B 1.28 -3.67 -0.16", "B 0.00 -1.75 -0.74", "N 1.31 -2.28 -0.52", "B 1.51 0.87 -0.76", "N 2.63 0.00 -0.52", "B 0.00 2.93 -0.42", "N 1.32 2.28 -0.53", "N 0.00 4.34 -0.11", "B 2.54 -1.47 -0.41", "N 3.76 -2.17 -0.10", "B 3.82 0.73 -0.17", "B 2.54 2.94 -0.18", "N 3.77 2.18 -0.07", "N -3.76 -2.17 -0.10", "B -3.82 0.73 -0.17", "N -2.63 0.00 -0.52", "N -3.77 2.18 -0.07", "B -1.28 -3.67 -0.17", "N 0.00 -4.36 -0.06", "B -2.54 -1.47 -0.41", "N -1.31 -2.28 -0.52"]}, "run_times": ["relaxation with r²SCAN+rVV10 in our DFT code (2 atoms): 4 s on 8 vCPUs (AMD EPYC).", "starting structures, relaxed by the learned potential PET-MAD-S 1.6 (71 atoms): 65 s on 4 vCPUs (AMD EPYC).", "r²SCAN+rVV10 relaxations in our DFT code, with searches for lower electronic states, 19 runs (71 to 72 atoms): 63 to 416 s each on 16 vCPUs (AMD EPYC).", "a search for resting places and paths, by the learned potential PET-MAD-S 1.6 (72 atoms): 571 s on 8 vCPUs (AMD EPYC).", "r²SCAN+rVV10 climbing elastic band in our DFT code, with a search for lower electronic states at its top (72 atoms): 607 s on 16 vCPUs (AMD EPYC).", "single points in our DFT code, with searches for lower electronic states, by r²SCAN+rVV10, rev-vdW-DF2, RPBE, 5 runs (1 to 72 atoms): 79 to 396 s each on 16 vCPUs (AMD EPYC, Intel Xeon).", "HSE06+rVV10 single point in our DFT code, started from r²SCAN+rVV10's, with searches for lower electronic states, 5 runs (1 to 72 atoms): 21 to 30 s each on one H200.", "single points in our DFT code, with searches for lower electronic states, by r²SCAN+rVV10 (71 atoms): 94 s on 16 vCPUs (AMD EPYC).", "r²SCAN+rVV10 relaxation of the solid metal in our DFT code (1 atoms): 9 s on 8 vCPUs (AMD EPYC)."]}